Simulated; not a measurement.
{"formula": "BaPt2S3", "space_group": "P4_12_12", "property": "orbital make-up of the electronic states", "method": {"name": "r²SCAN, with Löwdin's projections of the states", "program": "our DFT code", "known_error": "In our tests on 61 crystals, our DFT code and VASP agreed within 0.05 eV on a centre and 1 point on a share nine times in ten, but another choice of orbitals often changes a share by 10 to 60% of itself, and typically moves a centre by 0.1 eV, or by 0.3 for an early metal's d and 0.7 for a metal's p."}, "notes": ["Our DFT code projects the states on free atoms' orbitals, made orthogonal by Löwdin's method, and our own script averages over energy, so counts and shares are approximate.", "A shell's centre is the mean energy of the middle 80% of its filled states, over all its element's atoms, and its marks are the means around their 10% and 90% points. Its count includes its share of the bonds, so a formally empty shell has one too.", "Energies are from the valence-band top, and states are counted down to −12 eV, or −17 for Ba 5p and S 3p. A shell may have gaps between its marks, so its centre is a mean and needn't be a level. Weight in a distant band can pull a mark far out, and the centre too.", "The shares of the highest filled and the lowest empty state are means over any states that are degenerate with them. Those within 0.3 eV can differ, since a flatter band nearby can outweigh that state.", "The rest of the states lies in shells that aren't named, such as most elements' outer s, or in no orbital, as between the atoms. Most metals' empty p shells aren't projected on, so their neighbours' counts and shares take in part of that weight.", "The empty d shell of Ba is projected on for the shares, and not for the counts.", "The d shell of Ba is wide enough to take in part of the neighbours' states, so its weight in the filled states can be too high.", "These states are calculated without spin–orbit coupling, which would split Ba 5p and Pt 5d.", "The remaining notes are on the crystal's structure and ground state.", "The gap in r²SCAN is typically 20 to 30% too narrow, by our tests."], "structure": {"cell": {"a": 11.127, "c": 13.214}, "sites": [["Ba", "4a", 0.1057, 0.1057, 0], ["Ba", "8b", 0.1015, 0.6777, 0.9983], ["Pt", "4a", 0.3865, 0.3865, 0], ["Pt", "4a", 0.6108, 0.6108, 0], ["Pt", "8b", 0.0399, 0.3652, 0.1164], ["Pt", "8b", 0.1426, 0.2309, 0.3679], ["S", "4a", 0.9018, 0.9018, 0], ["S", "8b", 0.0946, 0.0984, 0.761], ["S", "8b", 0.105, 0.6756, 0.2314], ["S", "8b", 0.1118, 0.6801, 0.731], ["S", "8b", 0.1141, 0.6786, 0.4978]], "relaxed_in": "r²SCAN", "starting_structure": "a calculated one from the Materials Project"}, "values": {"filled_shells": {"Ba 5p": {"electrons_per_atom": 6.0, "centre_eV": -12.7, "lower_mark_eV": -13.5, "upper_mark_eV": -12.1}, "Pt 5d": {"electrons_per_atom": 8.7, "centre_eV": -2.64, "lower_mark_eV": -5.5, "upper_mark_eV": -0.8}, "S 3p": {"electrons_per_atom": 4.7, "centre_eV": -3.32, "lower_mark_eV": -6.2, "upper_mark_eV": -0.6}}, "shares_within_0.3_eV_of_the_valence_band_top_percent": {"S 3p": 51, "Pt 5d": 41, "Ba 5d": 4, "the rest": 4}, "shares_within_0.3_eV_of_the_conduction_band_bottom_percent": {"Pt 5d": 37, "S 3p": 30, "Ba 5d": 10, "the rest": 22}, "shares_of_the_highest_filled_state_percent": {"S 3p": 51, "Pt 5d": 41, "Ba 5d": 5, "the rest": 3}, "shares_of_the_lowest_empty_state_percent": {"Pt 5d": 38, "S 3p": 31, "Ba 5d": 9, "the rest": 23}}, "ground_state": {"method": "r²SCAN", "program": "our DFT code", "energy_above_hull_meV_per_atom": 0, "magnetic_order": "none"}, "notes_on_the_results": {"notes": ["The highest energy at which Ba 5p holds most of the states is −12.19 eV, and the next band begins 0.15 eV above that."]}, "run_times": {"this_property": ["Our DFT code, r²SCAN single point with density of states, 2 runs (72 atoms, 3×3×3 k-mesh, 5×5×5 k-mesh for the density of states): 8.0 to 11 min each on 16 vCPUs (AMD EPYC).", "Of these, the runs added for the analysis of the shells (methods run: r²SCAN) used 2.8 vCPU-hours.", "Of these, the runs added for the analysis of the band edges (methods run: r²SCAN) used 2.1 vCPU-hours.", "A calculation may also rest on runs that weren't added for it."]}}